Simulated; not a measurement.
{"formula": "K4AuO4", "space_group": "I4/m", "property": "relaxed structure and formation energy", "method": {"name": "r²SCAN", "program": "our DFT code", "known_error": "On oxides and halides in our tests, it missed measured formation enthalpies by 0.07 eV per atom and volumes by 1% on average. Its competing phases and elements may have used any of our builds. Put on one zero, their energies agreed within 0.13 meV per atom in nine of ten, but about one magnetic run in fifty ended in another state."}, "notes": ["A learned potential took the relaxation's first steps, and DFT finished it. No distortion of lower symmetry was looked for, except any that an order of spins or orbitals brings, so the crystal may be unstable against one.", "The values with spin–orbit coupling rest on a further run, with no atom moved and the spins started along c. All the others leave it out. In our tests on six compounds, our DFT code and VASP differed by 0.01 eV per atom on average in the coupling's effect on the formation energy.", "The hull is built from a list of measured and predicted phases of these elements, in the same method. Most of those were relaxed by a learned potential and then loosely by DFT, which in a few left the potential's cell as it was.", "In our tests the cohesive energies of 22 transition metals missed by 0.4 eV per atom on average, and a compound carries its elements' errors in proportion.", "The formation energy is relative to bcc K, fcc Au and O₂ molecules.", "Our list of phases has no other structure of this formula, so none was compared.", "Its two gaps alone don't show whether spin–orbit coupling has inverted the bands.", "r²SCAN can choose the wrong magnetic order, or give one to a crystal that really has none."], "caution": "Some of these results are doubtful; see the notes after them.", "values": {"formation_energy_eV_per_atom": -1.108, "energy_above_hull_meV_per_atom": 57, "cohesive_energy_eV_per_atom": 3.13, "band_gap_eV": 0.12, "gap_is_direct": true, "least_direct_gap_eV": 0.12, "density_g_per_cm3": 4.19, "volume_Å3_per_atom": 18.37, "magnetic_order": "ferromagnetic", "kind_of_order_is_decided_in_this_method": true, "net_moment_μB_per_formula_unit": 1.0, "formation_energy_with_spin_orbit_eV_per_atom": -1.127, "band_gap_with_spin_orbit_eV": 0.06, "dimensions_of_bonding": 3, "is_polar": false, "nearest_neighbours_Å": {"Au–O": 1.98, "K–O": 2.55}, "neighbours": {"K": "5 O at 2.55 to 2.91 Å", "Au": "4 O at 1.98 Å [AuO₄ square]", "O": "1 Au at 1.98 Å and 5 K at 2.55 to 2.91 Å"}, "shortest_distances_of_other_pairs_Å": {"K–K": 3.44, "K–Au": 3.56}, "lowest_mixture_of_other_formulas": [{"formula": "K3AuO3", "space_group": "P2_1/c", "share_of_atoms": 0.778, "formation_energy_eV_per_atom": -1.16, "structure_is_by_analogy": true}, {"formula": "K2O2", "space_group": "Cmce", "share_of_atoms": 0.222, "formation_energy_eV_per_atom": -1.18, "structure_is_from": "the Materials Project"}], "energy_above_that_mixture_meV_per_atom": 57}, "structure": {"cell": {"a": 7.816, "c": 5.411}, "sites": [["K", "8h", 0.2022, 0.4083, 0], ["Au", "2a", 0, 0, 0], ["O", "8h", 0.0784, 0.7588, 0]], "relaxed_in": "r²SCAN", "before_relaxation": {"source": "a calculated one from the Alexandria database", "space_group": "I4/m", "cell": {"a": 8.136, "c": 5.392}, "sites": [["K", "8h", 0.2018, 0.3972, 0], ["Au", "2a", 0, 0, 0], ["O", "8h", 0.0747, 0.7628, 0]]}}, "notes_on_the_results": {"notes": ["The relaxed crystal is itself among the listed phases, one from Alexandria.", "The band gap is direct, at the zone-boundary point k = (0.5, 0.5, 0). Both edges of the gap belong to the minority spin. The conduction bands are as low at the zone-boundary point k = (0.5, 0.5, 0.5), to within 0.01 eV. Here k is in the reciprocal axes of the conventional cell.", "In r²SCAN, a gap as narrow as this crystal's is often half the real one, or less."]}, "run_times": {"relaxation_and_ground_state": ["The learned potential PET-MAD, first guess at the structure, which DFT may not use (9 atoms): 11 s on 4 vCPUs (AMD EPYC).", "Our DFT code, r²SCAN single point, 6 runs: from 4 s (9 atoms, 96 k-points, light settings) to 12 s (9 atoms, 256 k-points, spin-polarised) on 4 vCPUs (AMD EPYC), summing to 43 s.", "Our DFT code, r²SCAN single point, 5 runs (spin-polarised): from 8 s (18 atoms, 48 k-points, light settings) to 44 s (36 atoms, 64 k-points) on 16 vCPUs (Intel Xeon), summing to 2.3 min.", "Our DFT code, r²SCAN relaxation (9 atoms, 256 k-points, spin-polarised, 5 steps): 17 s on 16 vCPUs (Intel Xeon).", "Our DFT code, r²SCAN single point with band energies, 2 runs (9 atoms, 256 k-points, spin-polarised): 15 s (bands at 29 k-points) and 26 s (bands at 119 k-points) on 16 vCPUs (Intel Xeon).", "Our DFT code, r²SCAN single point with band energies (9 atoms, 96 k-points, bands at 13 k-points, spin-polarised): 18 s on 4 vCPUs (Intel Xeon).", "Our DFT code, r²SCAN+SOC single point with band energies, 2 runs (9 atoms, 96 k-points): 10 s (bands at 13 k-points) and 16 s (with a search for the band edges over many further k-points) on 16 vCPUs (Intel Xeon).", "Together these used 65 vCPU-minutes."]}}